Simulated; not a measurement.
{"formula": "LaMg4Cu", "space_group": "P-62m", "property": "surface energy and work function", "of": {"face": "(1 1 -2 0)", "terminations": ["Mg, with 2 Mg at 0.40 Å beneath it as cut", "Mg, with 2 La at 0.50 Å beneath it as cut"]}, "method": {"name": "r²SCAN on a slab", "program": "dft", "known_error": "In our r²SCAN tests, work functions were 0.2 eV too low on average and up to 0.7 (37 faces of 16 crystals), and five elements' mean surface energies within 21% of measurement; compounds' are untested."}, "notes": ["The surface stress is rough: in our test on one face of a metal, it went from 0.8 to 1.9 N/m with the mesh and the thickness.", "The cut breaks 18.4 La–Mg (3.38 to 3.66 Å), 17.2 Mg–Mg (3.14 to 3.28 Å) and 2.5 La–Cu (3.12 Å) bonds per nm², for the two new faces together.", "The slab's two sides differ, so its energy and stress are their means, and any pair of numbers is in the order of the terminations.", "The slab is bare and stoichiometric. A learned potential (PET-OMat) chose its cut and starting positions, from which r²SCAN relaxed it, with its middle held. A reconstruction may have been missed, and no other thickness was tried."], "caution": "The crystal's structure or ground state is in some doubt; see the notes after the results.", "values": {"mean_surface_energy_J_per_m2": 0.91, "work_function_eV": [3.42, 3.07], "mean_tensile_surface_stress_averaged_over_directions_N_per_m": 0.6, "outer_atoms_move_out_from_slab_middle_A": [{"Mg": -0.01}, {"Mg": -0.11}]}, "structure": {"cell": {"a": 10.294, "c": 4.562}, "sites": [["La", "3f", 0.4067, 0, 0], ["Mg", "3f", 0.748, 0, 0], ["Mg", "3g", 0.1646, 0, 0.5], ["Mg", "6k", 0.1838, 0.7035, 0.5], ["Cu", "1a", 0, 0, 0], ["Cu", "2c", "1/3", "2/3", 0]], "relaxed_in": "r²SCAN", "starting_structure": "a calculated one from the Materials Project", "slab": {"atoms": 36, "thickness_A": 10.3, "surface_cell": {"a": 4.56, "b": 17.83, "gamma": 90.0}}}, "ground_state": {"method": "r²SCAN", "program": "dft", "energy_above_hull_meV_per_atom": 11, "magnetic_order": "none"}, "notes_on_the_results": {"notes": ["Another cut of this face gives 0.94 J/m², as the mean of its two sides.", "The remaining notes are on the crystal's structure and ground state.", "Learned potentials relaxed some other structures of this formula and put them higher, and DFT didn't calculate them, so one may still be lower."]}, "run_times": {"this_property": ["The learned potential PET-OMat, first guess at the structure, which DFT may not use (18 atoms): 7 s on 4 vCPUs (AMD EPYC).", "The learned potential PET-OMat, screening and relaxations of candidate slabs, 3 runs (at most 112 atoms): from 30 s (1 face) to 3.4 min (10 faces) on 16 vCPUs (AMD EPYC), summing to 5.2 min.", "r²SCAN relaxation in a fixed cell, 6 runs (cell with vacuum, 4 steps): from 42 s (54 atoms, 16 k-points) to 3.6 min (72 atoms, 16 k-points) on 16 vCPUs (AMD EPYC), summing to 9.3 min.", "r²SCAN single point, 10 runs: from 28 s (18 atoms, 540 k-points) to 3.2 min (72 atoms, 24 k-points, cell with vacuum) on 16 vCPUs (AMD EPYC), summing to 14 min.", "Together these used 7.7 vCPU-hours.", "These runs were for 6 cuts of its faces together."]}}